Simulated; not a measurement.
{"formula": "ScSbTe", "space_group": "I4/mmm", "property": "band gap", "method": {"name": "HSE06, without phonons or spin–orbit coupling, but for the values that name the coupling", "program": "dft", "known_error": "In our tests HSE06 closed several narrow gaps, of up to 0.3 eV, and an optical one of 0.75 eV. A zero can also be false where the real crystal has a lower symmetry."}, "notes": ["The calculation keeps the crystal's symmetry, so it could miss a gap that needs orbitals or charges to order, or atoms to pair."], "values": {"band_gap_eV": 0.0, "band_gap_with_spin_orbit_eV": 0.0}, "structure": {"cell": {"a": 4.132, "c": 17.845}, "sites": [["Sc", "4e", 0, 0, 0.1405], ["Sb", "4c", 0, 0.5, 0], ["Te", "4e", 0, 0, 0.3106]], "relaxed_in": "r²SCAN+rVV10", "starting_structure": "a calculated one from the Alexandria database"}, "ground_state": {"method": "r²SCAN+rVV10", "program": "dft", "energy_above_hull_meV_per_atom": 83, "band_gap_eV": 0.0, "band_gap_with_spin_orbit_eV": 0.0, "magnetic_order": "none"}, "notes_on_the_results": {"notes": ["The valence and conduction bands overlap, by at least 0.32 eV.", "When HSE06 is made self-consistent with spin–orbit coupling, any gap is still under 0.05 eV."]}, "run_times": {"this_property": ["HSE06 single point with band energies (6 atoms, 147 k-points, bands at 12 k-points): 20 s on 16 vCPUs (AMD EPYC).", "HSE06+SOC single point with band energies (6 atoms, 147 k-points, bands at 2 k-points): 2.1 min on 16 vCPUs (AMD EPYC).", "Together these used 39 vCPU-minutes."]}}